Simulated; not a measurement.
{"formula": "CaAgSi2", "space_group": "Cmcm", "property": "optical response and colour of a metal", "method": {"name": "r²SCAN", "program": "dft", "known_error": "In our tests on 21 metals, its reflectance near 633 nm missed the measured one by 4 percentage points in the median, but by 19 to 28 in copper, TiN and AuAl₂, and in an earlier test by 38 in VN."}, "notes": ["The spectrum is that of independent particles, without local fields or spin–orbit coupling. The free electrons' damping isn't calculated, but taken as 0.1 eV. The transitions between bands are smeared by 0.1 eV, and their lifetimes, which would smooth peaks and dips, are left out.", "A reflectance is a flat surface's at normal incidence, and the colour is that of its mirror reflection in daylight. They and ε are means over polarisations. The film is free-standing and has that mean ε, and the sunlight is AM1.5G. The sphere is far smaller than the wavelength, and a value for a range is a mean over photon energy. The dip is the lowest clear local minimum from 390 to 750 nm, and its place is only rough.", "r²SCAN puts the filled d bands of Ag too high, so any transitions from them begin too low, in a true metal by some tenths of an eV.", "The lowest plasmon is taken as the first energy at which ε₁ rises through zero with an ε₂ under 2, or under 5 if that zero is sharp. The strongest peak of energy loss can lie far higher. Over 8 eV ε₁ often grazes zero, so the plasmon can be many eV wide, and another zero could have counted. Its energy hasn't been tested against measurement."], "structure": {"cell": {"a": 4.266, "b": 17.303, "c": 4.255}, "sites": [["Ca", "4c", 0, 0.1014, 0.25], ["Ag", "4c", 0, 0.7487, 0.25], ["Si", "4c", 0, 0.3347, 0.25], ["Si", "4c", 0, 0.4682, 0.25]], "relaxed_in": "r²SCAN", "starting_structure": "a calculated one, made by putting other elements into a structure from the Materials Project or the Crystallography Open Database and relaxing it with the learned potential PET-OMat"}, "values": {"unscreened_plasma_energy_of_free_electrons_eV": 4.2, "least_unscreened_plasma_energy_over_polarisations_eV": 3.16, "polarisation_of_plasmon_and_onset": "along a", "lowest_plasmon_eV": 14.57, "interband_onset_eV": null, "reflectance_percent": {"450 nm": 42, "550 nm": 41, "633 nm": 41, "650 nm": 40}, "permittivity_at_633_nm": {"ε1": 1.9, "ε2": 13}, "dip_in_reflectance": {"wavelength_nm": 490, "reflectance_percent": 40}, "interband_ε2": {"0.5 eV": 43, "0.75 eV": 43, "1 eV": 19, "1.25 eV": 17, "1.5 eV": 16, "2 eV": 13, "3 eV": 13, "5 eV": 7.7}, "colour_CIELAB": {"L*": 70, "a*": 1, "b*": -1, "C*": 1}, "sunlight_absorbed_by_an_opaque_piece_percent": 46, "daylight_through_a_10_nm_film_percent": 36, "width_of_hyperbolic_range_eV": 0.0, "absorption_of_a_small_sphere_in_water_um2_per_um3": {"400 to 700 nm": 15, "700 to 1350 nm": 9.9}, "mean_interband_ε2_from_800_to_2500_nm": 27}, "ground_state": {"method": "r²SCAN", "program": "dft", "energy_above_hull_meV_per_atom": 42, "magnetic_order": "none"}, "notes_on_the_results": {"notes": ["The free electrons' plasma energy is 4.20 eV (4.7 along a, 3.2 along b and 4.6 along c). The plasmon is given for light polarised along a, where the crystal conducts best. That polarisation's ε₁ first rises through zero at 1.69 eV, but with an ε₂ of 4.3 that is too damped to count as a plasmon. With such a loss a zero counts only if its width is under a fifth of its energy, and this one's width is 0.61 eV. The lowest zero that is sharp, or has little loss, is the plasmon at 14.57 eV.", "Up to 8 eV, the mean ε₂ of the transitions between bands has a local peak of 14 at 3.2 eV. For light polarised along a, the ε₂ of the transitions between bands is already over 1 at 0.3 eV, the lowest energy that is looked at, so no onset is given. A clear window, in which it stays under 1 just above the plasmon, is looked for only where the plasmon lies under 5 eV.", "At 633 nm, by axis, ε is 3.1 + 4.1i along a, 3.4 + 24i along b and −0.88 + 12i along c. Depending on the polarisation, it reflects 20% along a, 55% along b and 47% along c, a contrast of 34 points by the unrounded values.", "Between 0.5 and 5 eV, a small sphere of it in water absorbs with its most prominent peak at 1.72 eV, where its cross-section for each volume is 17 μm² per μm³ and ε is 0.43 + 4.3i for the polarisation that absorbs most. By 5 eV that cross-section has risen further, to 72. The sphere's plasmon needs ε₁ near −3.5 and a small ε₂.", "From 2.79 eV to 4.92 eV, ε₁ is negative for one polarisation and positive for another, and that is the widest of several such stretches. But to count as hyperbolic it has to be larger in size than ε₂ in both, and no such range is 0.05 eV wide. Within that stretch it comes nearest at 3.63 eV, where ε is 4.6 + 11i along a, −5.3 + 13i along b and −4.8 + 12i along c."]}, "run_times": {"this_property": ["r²SCAN single point with independent-particle optics (8 atoms, 384 k-points, 192-point k-mesh for the optics, 94 bands, k·p interpolation between the k-points): 60 s on 4 vCPUs (AMD EPYC)."]}}